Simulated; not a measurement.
{"formula": "WAl2", "space_group": "Cmcm", "property": "electric field gradients and quadrupole couplings", "method": {"name": "r²SCAN", "program": "dft", "known_error": "In our tests on 74 crystals, 83 quadrupole couplings of various elements lay typically 10% from the measured ones, and within 25% four times in five, though small ones can be far off."}, "notes": ["The gradients are for atoms at rest. Vzz is the tensor's principal value of largest size. A coupling is the size of eQVzz/h, for the isotope's tabulated quadrupole moment Q (Stone, IAEA, INDC(NDS)-0833, 2021). A site's number counts its element's sites in the structure's order.", "Spin–orbit coupling is left out, which can move the gradients at and beside W. In our tests it moved some heavy elements' by next to nothing, and Bi's in Bi₂Se₃ by over half.", "We haven't compared a gradient at W with measurement, so the known error doesn't cover it."], "caution": "Some of these results are doubtful; see the notes after them.", "structure": {"cell": {"a": 3.706, "b": 13.195, "c": 3.681}, "sites": [["W", "4c", 0, 0.0957, 0.25], ["Al", "4c", 0, 0.43, 0.25], ["Al", "4c", 0, 0.7479, 0.25]], "relaxed_in": "r²SCAN", "starting_structure": "a calculated one from the Alexandria database"}, "values": {"sites": {"W": {"Vzz_1e21_V_per_m2": -26.3, "asymmetry": 0.43}, "Al1": {"Vzz_1e21_V_per_m2": 2.51, "asymmetry": 0.1, "Vzz_axis": "along b", "isotope": "27Al", "quadrupole_coupling_size_MHz": 8.88, "highest_NQR_line_MHz": 2.66}, "Al2": {"Vzz_1e21_V_per_m2": 1.16, "asymmetry": 0.87, "Vzz_axis": "along c", "isotope": "27Al", "quadrupole_coupling_size_MHz": 4.11, "highest_NQR_line_MHz": 1.11}}}, "ground_state": {"method": "r²SCAN", "program": "dft", "energy_above_hull_meV_per_atom": 53, "magnetic_order": "none"}, "notes_on_the_results": {"notes": ["By Löwdin's projections, Al1's p orbital along the axis of Vzz holds 0.66 electrons, and the two across it 0.77 each on average; Al2's p orbital along the axis of Vzz holds 0.69 electrons, and the two across it 0.77 each on average. These counts move charge from anions to cations, so they compare only between sites with like neighbours, and to about 0.03 electron. In our tests an imbalance of under 0.2 electron followed the gradient poorly.", "At W, a coarser mesh of k-points may change the gradient by up to a quarter, or by 0.04 × 10²¹ V/m² where it is small.", "Where the asymmetry is near 1, Vzz's sign and axis say little."]}, "run_times": {"this_property": ["r²SCAN single point with electric field gradients, 2 runs (6 atoms): 9 s (2,240 k-points) and 15 s (4,224 k-points) on 16 vCPUs (Intel Xeon).", "r²SCAN single point (6 atoms, 1,080 k-points): 19 s on 4 vCPUs (Intel Xeon).", "Together these used 7.7 vCPU-minutes."]}}